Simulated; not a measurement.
{"formula": "RhSbP", "space_group": "P2_1/c", "property": "Seebeck coefficient against doping and temperature", "of": {"carriers": "holes"}, "method": {"name": "Boltzmann equation at a constant relaxation time, on r²SCAN's bands with spin–orbit coupling", "program": "The DFT code and BoltzTraP2 26.3.1", "known_error": "In our tests on 18 doped crystals with gaps under 1 eV in r²SCAN, it missed 76 measured coefficients by 24 μV/K in the median, and nine in ten by under 100."}, "notes": ["BoltzTraP2 interpolated the bands from 574 k-points that symmetry leaves distinct, and misses further points near the edges by about 1 meV.", "The undoped values hang on the gap, and the coefficient above all on the assumption that electrons and holes have the same relaxation time. At 300 K they hold only for a perfect crystal, since a real one's defects can outnumber so few carriers.", "Each mass is that of one parabolic band with as many holes and the same conductivity or Seebeck coefficient. Those are of the holes alone, and count the undoped crystal's own among them.", "The values without an axis are for grains of all orientations side by side. In so low a symmetry the axes are the conductivity's principal ones, which are found anew at each doping and temperature.", "While one sign of carrier conducts, the coefficient depends on how the relaxation time changes with energy, and not on its length. The second set of values has scattering in proportion to the density of states, which in doped crystals missed measurements by more, nearly always falling short, and sometimes had the wrong sign.", "The highest power factor is sought among the dopings of 10¹⁷ to 10²¹ per cm³ that give the coefficient the carriers' own sign, and leave the Fermi level within 0.5 eV of the gap.", "Doping only moves the Fermi level in the static crystal's bands, which is crude at 10²¹ per cm³. Phonon drag and polarons are left out, and whether the crystal can be so doped or so heated isn't calculated."], "caution": "Some of these results are doubtful; see the notes after them.", "structure": {"cell": {"a": 6.239, "b": 6.199, "c": 6.256, "beta": 113.52}, "sites": [["Rh", "4e", 0.2058, 0.0158, 0.2032], ["Sb", "4e", 0.3421, 0.6237, 0.1402], ["P", "4e", 0.1488, 0.1364, 0.8273]], "relaxed_in": "r²SCAN", "starting_structure": "a calculated one from the Alexandria database"}, "values": {"net_doping_per_cm3": [1e+18, 1e+19, 1e+20, 1e+21], "seebeck_coefficient_microvolt_per_K": {"300 K": [469, 285, 152, 52], "600 K": [383, 420, 244, 95], "900 K": [138, 258, 295, 133]}, "seebeck_coefficient_with_scattering_by_density_of_states_microvolt_per_K": {"300 K": [351, 166, 55, 7], "600 K": [394, 295, 133, 32], "900 K": [234, 267, 192, 58]}, "seebeck_coefficient_by_axis_microvolt_per_K": {"best conducting": {"300 K": [480, 297, 163, 48], "600 K": [409, 429, 249, 90], "900 K": [195, 296, 296, 126]}, "second": {"300 K": [474, 288, 146, 52], "600 K": [405, 415, 237, 96], "900 K": [172, 279, 293, 134]}, "third": {"300 K": [438, 252, 131, 63], "600 K": [268, 401, 238, 113], "900 K": [-44, 120, 298, 154]}}, "conductivity_over_relaxation_time_1e18_per_ohm_m_s": {"300 K": [0.078, 0.76, 6.9, 57], "600 K": [0.12, 0.66, 6.3, 51], "900 K": [0.96, 1.2, 5.6, 45]}, "conductivity_over_relaxation_time_by_axis_1e18_per_ohm_m_s": {"best conducting": {"300 K": [0.11, 1.1, 11, 96], "600 K": [0.18, 1.0, 10, 84], "900 K": [1.4, 1.8, 8.9, 73]}, "second": {"300 K": [0.075, 0.74, 6.8, 49], "600 K": [0.11, 0.63, 5.9, 46], "900 K": [0.85, 1.1, 5.1, 41]}, "third": {"300 K": [0.048, 0.45, 3.2, 25], "600 K": [0.062, 0.32, 2.9, 24], "900 K": [0.61, 0.66, 2.6, 23]}}, "undoped_seebeck_coefficient_microvolt_per_K": {"300 K": 286, "600 K": 170, "900 K": 121}, "undoped_seebeck_coefficient_with_scattering_by_density_of_states_microvolt_per_K": {"300 K": 670, "600 K": 338, "900 K": 228}, "undoped_seebeck_coefficient_by_axis_microvolt_per_K": {"best conducting": {"300 K": 215, "600 K": 207, "900 K": 179}, "second": {"300 K": 333, "600 K": 216, "900 K": 157}, "third": {"300 K": 398, "600 K": 3, "900 K": -63}}, "undoped_conductivity_over_relaxation_time_1e18_per_ohm_m_s": {"300 K": 0.00019, "600 K": 0.089, "900 K": 0.95}, "undoped_conductivity_over_relaxation_time_by_axis_1e18_per_ohm_m_s": {"best conducting": {"300 K": 0.00028, "600 K": 0.14, "900 K": 1.4}, "second": {"300 K": 0.00017, "600 K": 0.08, "900 K": 0.83}, "third": {"300 K": 0.00011, "600 K": 0.052, "900 K": 0.61}}, "undoped_carriers_of_each_sign_per_cm3": {"300 K": 1600000000000000.0, "600 K": 8.8e+17, "900 K": 1.1e+19}, "fermi_level_below_the_valence_band_top_eV": {"300 K": [-0.06, 0.0, 0.09, 0.26], "600 K": [-0.19, -0.09, 0.04, 0.24], "900 K": [-0.2, -0.17, -0.03, 0.2]}, "conductivity_mass_in_electron_masses": {"300 K": [0.36, 0.37, 0.41, 0.5], "600 K": [0.43, 0.43, 0.45, 0.55], "900 K": [0.5, 0.5, 0.51, 0.62]}, "seebeck_mass_in_electron_masses": {"300 K": [0.83, 0.9, 1.3, 1.7], "600 K": [1.4, 1.4, 1.5, 1.7], "900 K": [1.6, 1.6, 1.6, 1.7]}, "highest_power_factor_over_relaxation_time_1e10_W_per_m_K2_s": {"300 K": 19, "600 K": 52, "900 K": 82}, "doping_at_that_power_factor_per_cm3": {"300 K": 3e+20, "600 K": 5e+20, "900 K": 7e+20}, "seebeck_coefficient_at_that_power_factor_microvolt_per_K": {"300 K": 104, "600 K": 137, "900 K": 156}, "gap_of_these_bands_eV": 0.5}, "ground_state": {"method": "r²SCAN", "program": "dft", "energy_above_hull_meV_per_atom": 0, "magnetic_order": "none"}, "notes_on_the_results": {"notes": ["The undoped crystal's own electrons and holes change the coefficient by 10 μV/K or more up to 10¹⁸ per cm³ at 600 K and up to 10¹⁹ at 900 K, and the second set's often at heavier doping and lower temperature too. Those values hang on the gap, and on giving electrons and holes the same relaxation time. r²SCAN usually makes a gap too narrow. HSE06 gives these bands a gap of 0.71 eV.", "The bands have a gap of 0.50 eV, against a gap of 0.54 eV without spin–orbit coupling.", "Within 0.3 eV of their top, the valence bands have maxima at a point near k = (0.4, 0.5, −0.56) (2 valleys), at a point near k = (0.4, 0.5, −0.57) (2 valleys, 0.07 eV lower), at a point near k = (0.43, 0, −0.33) (2 valleys, 0.09 eV lower) and at a point near k = (0.53, 0.37, −0.14) (4 valleys, 0.25 eV lower). Here k is in the reciprocal axes of the conventional cell. Valleys with a barrier of under 15 meV between them count as one.", "The remaining notes are on the crystal's structure and ground state.", "Without spin–orbit coupling, a narrow gap in r²SCAN of a compound of Sb, Te, Hg or Tl can be too wide as well as too narrow."]}, "run_times": {"this_property": ["r²SCAN+SOC single point with band energies, 5 runs (12 atoms, 96 k-points): from 24 s (bands at 60 k-points) to 45 s (bands at 147 k-points) on 16 vCPUs (AMD EPYC), summing to 3.0 min.", "BoltzTraP2, band interpolation and Boltzmann transport (12 atoms, 10 bands, 574 irreducible k-points): 8 s on 4 vCPUs (Intel Xeon).", "BoltzTraP2, band interpolation and search for valleys (12 atoms, 10 bands, 574 irreducible k-points): 5 s on 4 vCPUs (Intel Xeon).", "Together these used 48 vCPU-minutes."]}}